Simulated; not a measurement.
{"formula": "Sc2Mn2C3", "space_group": "C2/m", "property": "magnetic ordering temperature, exchange couplings and magnons", "method": {"name": "r²SCAN linear response, with a classical Monte Carlo", "program": "The DFT code and UppASD 6.0.2"}, "notes": ["The spins are turned slightly, with all the electrons free to relax, and the energy is mapped on E = −Σ J e·e over pairs of unit vectors, so a positive J favours parallel spins.", "The Curie–Weiss temperature is much rougher than an ordering temperature, and can have the wrong sign where couplings compete.", "A coupling's neighbours are the number of such pairs that an atom of its first site has, on average.", "The remaining notes are on the crystal's structure and ground state.", "r²SCAN can give a metal moments that are too large, or that the real one lacks, and can choose the wrong order."], "caution": "Some of these results are doubtful; see the notes after them.", "values": {"neel_temperature_K": 509, "mean_field_temperature_K": 791, "curie_weiss_temperature_K": 154, "model_keeps_the_order": true, "magnon_bandwidth_meV": 342, "fastest_magnon_speed_km_per_s": 50, "slowest_magnon_speed_km_per_s": 28, "mean_spins_with_what_they_induce_μB": {"Mn": 1.8}, "chief_couplings": [{"pair": "Mn–Mn", "distance_Å": 2.58, "neighbours": 2, "spins": "opposed", "J_meV": -41.5}, {"pair": "Mn–Mn", "distance_Å": 3.21, "neighbours": 2, "spins": "parallel", "J_meV": 35.3}, {"pair": "Mn–Mn", "distance_Å": 3.71, "neighbours": 1, "spins": "opposed", "J_meV": -2.3}, {"pair": "Mn–Mn", "distance_Å": 4.22, "neighbours": 1, "spins": "opposed", "J_meV": 13.5}, {"pair": "Mn–Mn", "distance_Å": 4.91, "neighbours": 2, "spins": "opposed", "J_meV": -10.4}, {"pair": "Mn–Mn", "distance_Å": 5.3, "neighbours": 2, "spins": "opposed", "J_meV": -7.0}, {"pair": "Mn–Mn", "distance_Å": 5.36, "neighbours": 4, "spins": "parallel", "J_meV": 6.7}, {"pair": "Mn–Mn", "distance_Å": 6.3, "neighbours": 4, "spins": "parallel", "J_meV": 6.8}]}, "structure": {"cell": {"a": 10.221, "b": 3.211, "c": 5.271, "beta": 108.16}, "sites": [["Sc", "4i", 0.3869, 0, 0.6886], ["Mn", "4i", 0.1518, 0, 0.8775], ["C", "2a", 0, 0, 0], ["C", "4i", 0.2801, 0, 0.2465]], "relaxed_in": "r²SCAN", "starting_structure": "a calculated one, made by putting other elements into a structure from the Materials Project or the Crystallography Open Database and relaxing it with the learned potential PET-OMat"}, "ground_state": {"method": "r²SCAN", "program": "dft", "energy_above_hull_meV_per_atom": 37, "magnetic_order": "antiferromagnetic"}, "notes_on_the_results": {"notes": ["In this calculation it is a metal.", "All of one atom's couplings add up to: Mn +205 meV. In such a sum each counts as positive where it favours this order. The model fades them out between 12 and 24 Å, and each sum is of the faded ones, though the chief couplings are given whole. In the model, parallel spins lie 82 meV per spin above this order, with the structure held.", "In the model this order is stable against every small turn, so no spiral, canting or other order lies lower.", "Couplings that oppose this order cancel 37% of those that favour it. The Monte Carlo's figure is sensitive to errors in that share.", "The magnons are from linear spin-wave theory without anisotropy. The higher magnons would be broadened by the electrons' spin flips.", "The response is on a k-mesh of 1,125 points, with a smearing of 0.1 eV.", "A metal's distant couplings converge slowly. In our test on 142 metals of up to 16 atoms, by the force theorem, a k-mesh 1.5 times as fine, with the couplings faded out by 36 Å, changed the mean-field temperature by a median 1%. It changed those stiffnesses and magnon speeds that we would give as values by a median 3%, and one in ten by over 14%, and it reversed the order's stability against small turns in 9 of the metals."]}, "run_times": {"this_property": ["r²SCAN single point (7 atoms, 200 k-points, spin-polarised, light settings): 13 s on 4 vCPUs (AMD EPYC).", "r²SCAN single point with exchange couplings (7 atoms, 1,125 k-points, spin-polarised): 8.6 min on 16 vCPUs (Intel Xeon).", "UppASD, classical Heisenberg Monte Carlo temperature scan with the model's ground state and spin waves (2 spins and 1,408 couplings per cell, supercells of some thousands of spins): 6.3 min on 4 vCPUs (AMD EPYC).", "Together these used 2.7 vCPU-hours."]}}